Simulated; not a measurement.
{"formula": "Ba3Mg2PuO9", "space_group": "P-3m1", "property": "band gap", "method": {"name": "HSE06, without phonons or spin–orbit coupling", "program": "dft"}, "notes": ["HSE06 exaggerates a metal's splitting of the spins, and can make a half-metal of one that really has no such gap, or no moments.", "The calculation keeps the crystal's symmetry, so it could miss a gap that needs orbitals or charges to order, or atoms to pair.", "The remaining notes are on the crystal's structure and ground state.", "A partly filled 5f shell has several states in r²SCAN, and a calculation can end in one that is up to 0.1 eV per atom above the lowest, with another gap and another ranking of the magnetic orders.", "r²SCAN can give a metal moments that are too large, or that the real one lacks, and can choose the wrong order."], "caution": "Some of these results are doubtful; see the notes after them.", "structure": {"cell": {"a": 5.808, "c": 7.299}, "sites": [["Ba", "1a", 0, 0, 0], ["Ba", "2d", "1/3", "2/3", 0.304], ["Mg", "2d", "1/3", "2/3", 0.8415], ["Pu", "1b", 0, 0, 0.5], ["O", "3e", 0.5, 0, 0], ["O", "6i", 0.162, 0.838, 0.6588]], "relaxed_in": "r²SCAN", "starting_structure": "a calculated one from the Alexandria database"}, "values": {"band_gap_eV": 0.0, "gap_of_one_spin_eV": 2.56}, "ground_state": {"method": "r²SCAN", "program": "dft", "energy_above_hull_meV_per_atom": 49, "band_gap_eV": 0.0, "band_gap_with_spin_orbit_eV": 0.0, "magnetic_order": "ferrimagnetic"}, "notes_on_the_results": {"notes": ["The bands touch, cross or nearly do, so any gap is under 0.05 eV.", "The band edges aren't followed once the gap has closed, so how far the bands overlap or have crossed is unknown.", "It is a half-metal in HSE06: the majority spin has a gap of 2.56 eV, with the Fermi level about 1.2 eV above the gap's lower edge.", "In r²SCAN it is a half-metal too.", "The remaining notes are on the crystal's structure and ground state.", "The ground state's moments on plutonium are the spins alone, without the orbital moments that spin–orbit coupling brings. The real moments on plutonium, and their order, may be quite different, or they may vanish.", "In its magnetic order, a distortion strains the crystal by up to 0.3% and shifts atoms by up to 0.05 Å, which is averaged out in the structure that is given.", "The ground state's Fermi level lies about 0.4 eV below a gap of about 0.7 eV, with 2 holes between them for every 30 atoms. r²SCAN puts the filled 5f levels of plutonium too high and the empty ones too low, which can close a gap, and then makes its magnetic order unreliable. Such salts are usually insulators, so the real crystal may well have a gap."], "on_the_method": {"known_error": "In our tests HSE06 and r²SCAN disagreed on which magnets are half-metals, as on Co₂MnSi and Co₂FeSi, and we have no test of one spin's gap against measurement."}}, "run_times": {"this_property": ["HSE06 single point with band energies, 3 runs (30 atoms, 45 k-points, spin-polarised): from 15 min to 39 min (both of those: bands at 8 k-points) on 32 vCPUs, summing to 82 min.", "PBEsol+U single point, 4 runs (30 atoms, 9 k-points, spin-polarised): 30 to 61 s each on 4 vCPUs (Intel Xeon), summing to 3.0 min.", "PBEsol+U search for the lowest filling of the orbitals (30 atoms, 9 k-points, spin-polarised, light settings): 38 s on 4 vCPUs (Intel Xeon).", "Together these used 44 vCPU-hours."]}}